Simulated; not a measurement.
{"formula": "BaZn2As2", "space_group": "Pnma", "property": "point defect", "of": {"defect": "O on As's site", "site": ["As", "4c", 0.3504, 0.25, 0.0399]}, "method": {"name": "HSE06 supercell at one k-point, with the atoms held where r²SCAN left them after a search in PBEsol, and corrected for its size", "program": "VASP 6.6.1, with our DFT code for the band gap and the permittivities, our DFT code for the step to the valence-band top, and pydefect 0.10.1 for the correction", "known_error": "Twenty donors' levels were 0.13 eV from measured ones on average, but the eight deeper than 0.1 eV were 0.3 off and the worst 1.2. Any check of this hybrid's levels against measurement, here or in the notes, used r²SCAN's step from the supercell's highest filled level to the valence-band top. None was repeated with the hybrid's own step, which is used here. That step is calculated in our DFT code, and is taken to be the same in VASP."}, "notes": ["Only the nearest neighbours are listed, so longer bonds may be left out."], "caution": "Some of these results are doubtful; see the notes after them.", "values": {"host_band_gap_eV": 0.78, "stable_charges": [1, -1], "transition_levels": [{"charges": "+1/-1", "above_valence_band_eV": 0.59, "below_conduction_band_eV": 0.19}]}, "structure": {"cell": {"a": 10.032, "b": 4.246, "c": 10.874}, "sites": [["Ba", "4c", 0.247, 0.25, 0.3262], ["Zn", "4c", 0.048, 0.25, 0.6172], ["Zn", "4c", 0.099, 0.25, 0.0505], ["As", "4c", 0.3504, 0.25, 0.0399], ["As", "4c", 0.4788, 0.25, 0.6595]], "relaxed_in": "r²SCAN", "starting_structure": "a measured one from the Crystallography Open Database"}, "ground_state": {"method": "r²SCAN", "program": "our DFT code", "energy_above_hull_meV_per_atom": 0, "magnetic_order": "none"}, "notes_on_the_results": {"notes": ["Charges from +1 to −1 were calculated, in a supercell of 60 atoms whose images lie 10.0 Å apart. There, at one mean-value k-point, away from Γ, VASP relaxed 13 defect structures with PBEsol, and then, with r²SCAN, the best at each charge that the defect held. A relaxation stops, often at its first step in the second functional, once it is predicted to gain under 4 meV more in the first or 8 meV in the second, and that gain is counted. One that runs out of steps may have up to 50 meV left. The size correction (after Kumagai and Oba) uses a static permittivity of 19 to 24 by axis, from our DFT code's perturbation theory with r²SCAN. That functional gives this crystal a direct gap of only 0.54 eV, so the permittivity is a rough one, from a coarse k-mesh that avoids the points of high symmetry. Of two sites it is on the one that is lowest at a charge of +1, by 0.73 eV in PBEsol. Its other charges were started only there, and on another site its levels may differ.", "VASP then ran HSE06 on three of the defect's structures and on the perfect cell, with the atoms held. Those are the states that were stable in r²SCAN or might become so, and the hybrid hasn't tested any other charge. The valence-band top is the perfect cell's highest level, moved by HSE06's own step from its k-point to the true top, and the gap of 0.8 eV is HSE06's by our DFT code. The step from the perfect cell's highest filled level to the valence-band top is 0.31 eV, by two HSE06 runs in our DFT code on r²SCAN's structures: the perfect supercell at its one k-point, and the crystal's own cell on a k-mesh. Having only one k-point shifts that level, usually downwards through the exact exchange, and counting the step from it cancels that error.", "As the Fermi level rises through the gap, the defect's charge goes from +1 to −1. (+1/−1) lies 0.59 eV above the valence-band top and 0.19 eV below the conduction-band bottom. It takes more than one electron at once (negative U), and there the charge 0 lies 0.18 eV higher by a hydrogen-like estimate.", "Counting from the valence-band top, the study from r²SCAN's energies, in the same gap, has (+1/−1) at 0.54 eV.", "At a charge of +1, it has 2 Zn at 2.00 to 2.02 Å and 3 Ba at 2.73 to 3.37 Å, where As had 4 Zn at 2.50 to 2.62 Å and 3 Ba at 3.29 Å (of which 2 Zn are now 3.22 to 3.55 Å away), and lies 0.7 Å off the site. At a charge of −1, it has 2 Zn at 1.93 to 1.97 Å and 2 Ba at 2.50 to 2.60 Å, where As had 4 Zn at 2.50 to 2.62 Å and 3 Ba at 3.29 Å (of which 1 Ba is now 3.87 Å away and 2 Zn are now 3.50 Å away), and lies 1.2 Å off the site, and one Zn atom has moved 1.9 Å towards the defect's site.", "The remaining notes are on the crystal's structure and ground state.", "Learned potentials relaxed some other structures of this formula and put them higher, and DFT didn't calculate them, so one may still be lower.", "At its size, the gap in r²SCAN is typically 20 to 40% too narrow, by our tests, and can be under half the real one."]}, "run_times": {"this_property": ["Our DFT code, r²SCAN single point (20 atoms, 24 k-points): 17 s on 4 vCPUs (Intel Xeon 6975P-C).", "Our DFT code, HSE06 single point (20 atoms, 32 k-points): 1.8 min on 32 vCPUs (AMD EPYC).", "Our DFT code, r²SCAN single point with band energies (20 atoms, 63 k-points, bands at 4 k-points): 18 s on 4 vCPUs (AMD EPYC 9R45).", "Our DFT code, r²SCAN DFPT permittivity and Born charges with their ground state (20 atoms, 20 k-points): 46 s on one H100 GPU.", "Our DFT code, r²SCAN DFPT Γ-point phonons with their ground state (20 atoms, 20 k-points): 24 min on 16 vCPUs (AMD EPYC).", "pydefect, finite-size charge corrections, 14 runs: 2 to 3 s each on 4 vCPUs, summing to 35 s.", "Our DFT code, HSE06 single point of the perfect supercell for the step to the valence-band top (60 atoms, 1 k-point): 28 s on 16 vCPUs (Intel Xeon).", "Our DFT code, HSE06 single point with band edges for the step to the valence-band top (20 atoms, 54 k-points): 23 s on 16 vCPUs (Intel Xeon).", "Its runs, timed or not, include those on the perfect crystal, and the semilocal search for the defect's structures."]}}